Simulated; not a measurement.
{"formula": "Y8CP3Se4", "space_group": "R-3m", "property": "relaxed structure and formation energy", "method": {"name": "r²SCAN", "program": "dft", "known_error": "On compounds other than oxides and halides in our tests, it missed measured formation enthalpies by 0.06 eV per atom and volumes by 1.6% on average. Its competing phases and elements may have used any of our builds. Put on one zero, their energies agreed within 0.13 meV per atom in nine of ten, but about one magnetic run in fifty ended in another state."}, "notes": ["A learned potential took the relaxation's first steps, and DFT finished it. No distortion of lower symmetry was looked for, except any that an order of spins or orbitals brings, so the crystal may be unstable against one.", "The hull is built from a list of measured and predicted phases of these elements, in the same method. Most of those were relaxed by a learned potential and then loosely by DFT, which in a few left the potential's cell as it was.", "In our tests the cohesive energies of 22 transition metals missed by 0.4 eV per atom on average, and a compound carries its elements' errors in proportion.", "The states at the Fermi level are averaged over about 0.1 eV.", "A label such as Y1 counts that element's sites, in the structure's order.", "Our list of phases has no other structure of this formula, so none was compared."], "structure": {"cell": {"a": 7.946, "c": 19.908}, "sites": [["Y", "6c", 0, 0, 0.2566], ["Y", "18h", 0.1568, 0.8432, 0.0728], ["C", "3a", 0, 0, 0], ["P", "9e", 0.5, 0, 0], ["Se", "3b", 0, 0, 0.5], ["Se", "9d", 0.5, 0, 0.5]], "relaxed_in": "r²SCAN", "before_relaxation": {"source": "a calculated one from the Alexandria database", "space_group": "R-3m", "cell": {"a": 7.96, "c": 19.973}, "sites": [["Y", "6c", 0, 0, 0.2569], ["Y", "18h", 0.1566, 0.8434, 0.0726], ["C", "3a", 0, 0, 0], ["P", "9e", 0.5, 0, 0], ["Se", "3b", 0, 0, 0.5], ["Se", "9d", 0.5, 0, 0.5]]}}, "values": {"formation_energy_eV_per_atom": -1.879, "energy_above_hull_meV_per_atom": 10, "cohesive_energy_eV_per_atom": 5.68, "band_gap_eV": 0.0, "states_at_fermi_level_per_eV_per_atom": 0.31, "unenhanced_sommerfeld_coefficient_mJ_per_K2_per_mol_of_atoms": 0.72, "density_g_per_cm3": 5.18, "volume_Å3_per_atom": 22.68, "magnetic_order": "none", "dimensions_of_bonding": 3, "is_polar": false, "nearest_neighbours_Å": {"Y–C": 2.6, "Y–P": 2.76, "Y–Se": 2.91}, "neighbours": {"Y1": "3 P at 2.76 Å and 3 Se at 2.91 Å [YP₃Se₃ octahedron, angles 86 to 92°]", "Y2": "1 C at 2.60 Å, 2 P at 2.77 Å, 3 Se (2 at 2.91 and 1 at 3.07 Å) and 2 Y at 3.61 Å [YCP₂Se₃ octahedron, angles 83 to 95°]", "C": "6 Y at 2.60 Å", "P": "6 Y (2 at 2.76 and 4 at 2.77 Å)", "Se1": "6 Y at 3.07 Å", "Se2": "6 Y at 2.91 Å"}, "lowest_mixture_of_other_formulas": [{"formula": "Y2PSe", "space_group": "R-3m", "share_of_atoms": 0.75, "formation_energy_eV_per_atom": -2.048, "structure_is_by_analogy": true}, {"formula": "Y2CSe", "space_group": "R-3m", "share_of_atoms": 0.25, "formation_energy_eV_per_atom": -1.41, "structure_is_from": "Alexandria"}], "energy_above_that_mixture_meV_per_atom": 10}, "notes_on_the_results": {"notes": ["Through its 3 P and 3 Se, Y1 shares edges with 12 Y, and corners with 6 Y (Y–P/Se–Y 180°). Through its 1 C, 2 P and 3 Se, Y2 shares edges with 12 Y, and corners with 6 Y (Y–C/P/Se–Y 180°).", "The formation energy is relative to hcp Y (ferromagnetic in r²SCAN, unlike the real metal; the moments lower that metal by about 40 meV per Y atom), graphite, black P (measured enthalpies usually start from red P or else from white P, which lies higher) and trigonal Se.", "No lower state came from starting with parallel spins."]}, "run_times": {"relaxation_and_ground_state": ["The learned potential PET-MAD, first guess at the structure, which DFT may not use (16 atoms): 12 s on 4 vCPUs (Intel Xeon).", "r²SCAN single point, 4 runs (16 atoms): from 12 s (98 k-points, light settings) to 24 s (98 k-points, spin-polarised, light settings) on 4 vCPUs (AMD EPYC), summing to 73 s.", "r²SCAN single point (16 atoms, 700 k-points): 19 s on 16 vCPUs (AMD EPYC).", "r²SCAN relaxation (16 atoms, 5×5×5 k-mesh, 5 steps): 11 s on 16 vCPUs (AMD EPYC).", "r²SCAN single point with band energies (16 atoms, 5×5×5 k-mesh, bands at 90 k-points): 16 s on 16 vCPUs (AMD EPYC).", "Together these used 18 vCPU-minutes."]}}